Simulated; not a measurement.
{"material": "amorphous SiO₂/largely crystalline HfO₂ with an oxide layer of 75% Sc and 25% Ga", "family": "dipole layers between amorphous silica and largely crystalline hafnia", "design": {"dopant": "Ga", "codopant": "Sc", "share": 75}, "added_cations_1e14_per_cm2": {"Ga": 1.81, "Sc": 5.44}, "method": "Learned potentials made this structure. NEP89 quenched the two films, and PET-MAD relaxed them, and then, with every mass set to 25 u, melted the middle of the stack at 5000 K, held it at 3200 K for 4.5 ps, cooled it to 1400 K in 9 ps and then to 100 K, and relaxed it. r²SCAN at 500 eV (PAW, Γ point, dipole correction) then relaxed it for up to 12 steps, towards 0.12 eV/Å. Atoms tagged 0 stayed where the potentials put them, and those tagged 2 moved as one body. The undoped stacks' and crystalline oxides' values were calculated beforehand in the DFT code, with the same PAW files. A threshold shift is the vacuum step of a blank, which is the same stack with a layer of HfO₂, less this stack's.", "check_against_measurements": "This method missed its check: for six elements, differences between mean shifts were 0.32 V off, where 0.25 was allowed and predicting no change gives 0.44. That supports a large change's direction, and not its size. The other quantities are unchecked. No measured shift was compared for Ga. Measured with Sc alone, in other stacks: −0.05 V for a whole film of its oxide, with fixed charge taken out (Adachi et al., ECS Transactions 11(4), 157, 2007).", "limits": "There is no silicon channel, gate metal or fixed charge, and the layer was put at the interface by hand. The potentials have no explicit long-range electrostatics. PET-MAD's energies favour large dipoles more than r²SCAN's do, so it probably exaggerates differences between layers. The slab's free faces can set its gap. The melt's height is fixed by an assumed volume for each oxide, which the added thickness mostly repeats.", "note": "This is one small glass. Its step scatters from glass to glass by 0.6 to 1.2 V, depending on the layer, so only the mean of many is a prediction. A state's shares are as the DFT code divides it among the atoms, and another division would give other shares.", "zero_of_the_shifts": "The blank only adds HfO₂ to HfO₂, which should shift nothing, yet its vacuum step lies 0.26 ± 0.05 V from that of the stack with no layer, for an unknown cause. So the zero of these shifts is unsure by about that much, and those from the blank were mostly more negative than the measured ones. This layer's mean shift is negative from the blank and positive from the stack with no layer, so the calculation doesn't show which way it moves a threshold.", "threshold_shift_of_all_cells_V": {"mean": -0.206, "standard_error": 0.065, "cells": 125, "mean_from_the_stack_with_no_layer": 0.062}, "r2SCAN": {"vacuum_step_hafnia_less_silica_eV": -2.756, "slab_gap_eV": 3.504, "highest_filled_state_shares": {"Si": 0.03, "O": 0.95, "Hf": 0.0, "Sc": 0.02, "Ga": 0.01}, "lowest_empty_state_shares": {"Si": 0.0, "O": 0.39, "Hf": 0.61, "Sc": 0.01, "Ga": 0.0}, "threshold_shift_V": 1.151, "largest_force_left_eV_per_angstrom": 0.09, "dopants": {"Ga": {"effective_coordination_number": 3.77, "oxygen_bond_angstrom": 1.85, "share_of_its_oxygens_on_Si": 0.67, "share_of_its_oxygens_on_Hf": 0.33}, "Sc": {"effective_coordination_number": 4.75, "oxygen_bond_angstrom": 2.063, "share_of_its_oxygens_on_Si": 0.6, "share_of_its_oxygens_on_Hf": 0.6}}, "Si_O_Si_bridges": 38, "oxygens_on_one_Si": 20, "O_O_bonds": 0}, "structure_from_the_learned_potentials": {"cell_angstrom": [10.5, 10.5, 29.0], "elements": "Si Si O O Si O O Si O Si Si Si O O O O Si Si O O O O Si O O O O O Si O Si O O O O O Si O Si O Si O O O O O O O O O Si O Si Si Si Si O Si O O O O O Si Si O O O O O O Si O Hf O Hf O O O O O O O O O Hf O Hf Hf O O O O O O Hf Hf O Hf Hf O O O O O O Hf Hf O Hf Hf Hf O O Hf O Hf O O Hf O Hf O O Hf Hf O Hf O O O O O O Hf O O O O Hf O Hf O O Sc O Sc Ga O O Sc O O Sc O Sc Ga O O Sc O O O O", "tags": "01100001000110100010110101011010010101101011100000010111000111101101010122212111112121121221121211112112222111212221222222221211222111221122111111111111111111111111", "positions_angstrom": [[4.136, 7.156, 6.546], [7.274, 2.91, 15.099], [6.418, 3.313, 13.748], [8.192, 3.64, 8.865], [0.783, 10.255, 6.198], [3.46, 0.611, 9.231], [5.888, 6.121, 8.765], [1.275, 8.03, 14.674], [10.328, 5.417, 8.143], [1.398, 2.364, 6.692], [1.23, 7.497, 6.118], [5.907, 8.275, 15.22], [7.284, 4.242, 16.077], [1.045, 3.868, 6.268], [3.69, 2.651, 10.673], [9.166, 0.664, 9.064], [3.33, 0.616, 7.623], [4.938, 7.411, 9.162], [2.261, 9.218, 14.242], [4.761, 0.127, 7.084], [9.942, 5.531, 15.118], [4.367, 7.688, 15.626], [5.347, 4.935, 7.743], [3.007, 0.473, 11.928], [4.253, 4.158, 8.652], [1.6, 7.815, 16.268], [7.31, 9.97, 7.299], [4.834, 5.502, 13.985], [8.746, 7.83, 10.991], [4.71, 5.647, 6.427], [8.161, 3.479, 10.42], [0.608, 2.029, 8.073], [0.932, 1.259, 5.563], [1.197, 1.38, 10.414], [3.703, 7.352, 8.105], [4.947, 4.582, 11.705], [5.804, 9.42, 7.368], [6.492, 3.156, 10.481], [10.214, 5.54, 11.547], [8.168, 1.87, 6.918], [10.362, 1.664, 9.538], [9.794, 10.191, 6.795], [8.039, 9.744, 14.747], [8.808, 2.381, 14.798], [6.096, 8.049, 13.66], [0.265, 6.257, 5.674], [1.03, 7.616, 7.747], [5.348, 8.243, 6.3], [2.071, 10.156, 7.217], [5.714, 8.797, 8.871], [7.937, 3.423, 7.291], [9.442, 2.47, 10.654], [8.584, 0.428, 7.542], [2.833, 1.264, 10.559], [4.881, 3.658, 10.281], [4.958, 4.016, 13.32], [6.418, 3.913, 7.114], [10.377, 4.962, 6.581], [2.784, 7.264, 5.69], [4.48, 7.324, 10.69], [7.264, 7.243, 11.078], [8.78, 4.774, 11.186], [0.466, 4.725, 12.757], [0.256, 6.779, 8.912], [10.109, 1.414, 14.887], [9.676, 6.973, 12.07], [2.973, 2.084, 6.994], [9.516, 7.686, 9.514], [0.846, 8.879, 5.347], [0.738, 5.965, 10.313], [8.918, 4.305, 6.336], [0.791, 5.269, 14.268], [3.565, 0.453, 23.589], [10.185, 7.451, 22.125], [6.051, 2.202, 21.825], [8.596, 5.862, 19.586], [6.049, 5.701, 21.832], [4.674, 7.397, 19.996], [6.58, 1.809, 16.044], [7.013, 2.626, 18.682], [4.588, 5.861, 17.834], [8.867, 9.348, 11.552], [0.8, 9.2, 21.833], [0.168, 9.268, 18.427], [0.797, 5.702, 21.838], [0.702, 7.282, 18.0], [9.652, 3.955, 19.967], [2.272, 2.202, 23.217], [6.044, 0.547, 17.482], [8.814, 3.95, 23.594], [8.774, 2.207, 21.63], [6.836, 7.378, 16.256], [7.757, 0.059, 18.537], [3.527, 2.208, 21.633], [2.58, 10.021, 17.665], [10.185, 3.951, 22.122], [3.439, 2.198, 19.501], [2.096, 3.925, 19.88], [0.75, 3.947, 18.449], [8.662, 2.072, 19.497], [6.05, 9.2, 21.83], [10.061, 2.266, 18.094], [1.913, 5.545, 17.905], [3.526, 9.199, 21.636], [3.563, 3.951, 23.592], [8.772, 5.7, 21.637], [2.271, 5.7, 23.222], [3.503, 9.358, 19.462], [7.518, 7.663, 19.545], [8.911, 9.146, 19.467], [2.271, 9.2, 23.22], [0.887, 0.596, 18.189], [8.814, 0.454, 23.584], [8.812, 7.451, 23.595], [7.52, 9.2, 23.218], [10.025, 7.319, 19.943], [10.188, 0.452, 22.117], [6.372, 3.95, 23.643], [3.522, 5.7, 21.635], [7.522, 2.202, 23.214], [3.562, 7.45, 23.59], [4.938, 0.452, 22.119], [6.375, 0.453, 23.643], [1.122, 3.95, 23.649], [3.335, 5.778, 19.458], [7.52, 5.7, 23.22], [7.125, 5.454, 18.318], [5.752, 3.942, 17.758], [1.125, 0.452, 23.643], [1.122, 7.453, 23.653], [6.372, 7.452, 23.646], [4.642, 1.97, 17.857], [9.865, 0.468, 20.019], [5.057, 9.232, 18.151], [4.934, 3.951, 22.118], [8.774, 9.197, 21.635], [2.103, 0.656, 19.791], [2.259, 7.628, 19.303], [0.8, 2.203, 21.83], [4.935, 7.449, 22.119], [4.68, 0.526, 20.031], [2.935, 2.731, 15.611], [1.045, 2.166, 14.851], [2.054, 2.472, 17.659], [8.425, 5.949, 16.335], [1.948, 4.57, 15.211], [5.935, 7.353, 18.284], [9.11, 9.597, 13.278], [10.335, 0.509, 13.529], [9.243, 7.835, 17.146], [5.675, 6.835, 12.145], [5.615, 9.809, 15.811], [3.75, 3.037, 13.73], [3.681, 5.805, 15.647], [3.302, 0.836, 15.207], [2.059, 0.599, 13.565], [9.266, 9.212, 15.954], [1.669, 6.65, 13.958], [9.86, 5.538, 17.969], [3.485, 9.5, 15.983], [10.23, 8.435, 14.47], [10.212, 0.36, 16.204], [4.695, 3.996, 19.734], [4.385, 3.98, 16.24]]}, "structure_after_r2SCAN": {"cell_angstrom": [10.5, 10.5, 29.0], "elements": "Si Si O O Si O O Si O Si Si Si O O O O Si Si O O O O Si O O O O O Si O Si O O O O O Si O Si O Si O O O O O O O O O Si O Si Si Si Si O Si O O O O O Si Si O O O O O O Si O Hf O Hf O O O O O O O O O Hf O Hf Hf O O O O O O Hf Hf O Hf Hf O O O O O O Hf Hf O Hf Hf Hf O O Hf O Hf O O Hf O Hf O O Hf Hf O Hf O O O O O O Hf O O O O Hf O Hf O O Sc O Sc Ga O O Sc O O Sc O Sc Ga O O Sc O O O O", "tags": "01100001000110100010110101011010010101101011100000010111000111101101010122212111112121121221121211112112222111212221222222221211222111221122111111111111111111111111", "positions_angstrom": [[4.136, 7.156, 6.546], [7.115, 3.422, 14.901], [6.23, 3.747, 13.574], [8.192, 3.64, 8.865], [0.783, 10.255, 6.198], [3.46, 0.611, 9.231], [5.888, 6.121, 8.765], [0.988, 8.483, 14.45], [10.328, 5.417, 8.143], [1.398, 2.364, 6.692], [1.23, 7.497, 6.118], [5.716, 8.852, 14.958], [7.118, 4.784, 15.839], [1.045, 3.868, 6.268], [3.697, 2.711, 10.638], [9.166, 0.664, 9.064], [3.33, 0.616, 7.623], [4.938, 7.411, 9.162], [1.935, 9.68, 13.99], [4.761, 0.127, 7.084], [9.75, 6.002, 14.982], [4.176, 8.209, 15.3], [5.347, 4.935, 7.743], [3.044, 0.598, 11.918], [4.253, 4.158, 8.652], [1.372, 8.356, 16.04], [7.31, 9.97, 7.299], [4.675, 5.94, 13.724], [8.704, 7.958, 10.898], [4.71, 5.647, 6.427], [8.132, 3.522, 10.418], [0.608, 2.029, 8.073], [0.932, 1.259, 5.563], [1.196, 1.454, 10.445], [3.703, 7.352, 8.105], [4.845, 4.8, 11.51], [5.804, 9.42, 7.368], [6.469, 3.229, 10.506], [10.126, 5.661, 11.505], [8.168, 1.87, 6.918], [10.347, 1.689, 9.534], [9.794, 10.191, 6.795], [7.79, 10.289, 14.518], [8.633, 2.908, 14.568], [5.994, 8.56, 13.429], [0.265, 6.257, 5.674], [1.03, 7.616, 7.747], [5.348, 8.243, 6.3], [2.071, 10.156, 7.217], [5.714, 8.797, 8.871], [7.937, 3.423, 7.291], [9.416, 2.502, 10.652], [8.584, 0.428, 7.542], [2.857, 1.327, 10.523], [4.868, 3.729, 10.233], [4.777, 4.414, 13.124], [6.418, 3.913, 7.114], [10.377, 4.962, 6.581], [2.784, 7.264, 5.69], [4.376, 7.431, 10.65], [7.214, 7.396, 10.987], [8.736, 4.841, 11.156], [0.368, 4.93, 12.764], [0.256, 6.779, 8.912], [9.915, 1.916, 14.64], [9.587, 7.101, 12.008], [2.973, 2.084, 6.994], [9.506, 7.715, 9.461], [0.846, 8.879, 5.347], [0.721, 6.023, 10.325], [8.918, 4.305, 6.336], [0.609, 5.678, 14.18], [3.344, 1.042, 23.287], [9.964, 8.04, 21.824], [5.83, 2.79, 21.524], [8.377, 6.452, 19.302], [5.828, 6.289, 21.531], [4.467, 7.944, 19.712], [6.431, 2.357, 15.887], [6.752, 3.203, 18.494], [4.367, 6.421, 17.529], [8.825, 9.506, 11.385], [0.579, 9.788, 21.531], [0.005, 9.843, 18.204], [0.576, 6.291, 21.537], [0.489, 7.864, 17.774], [9.453, 4.534, 19.674], [2.051, 2.791, 22.916], [5.778, 1.071, 17.246], [8.593, 4.539, 23.292], [8.553, 2.795, 21.328], [6.629, 7.966, 16.02], [7.536, 0.629, 18.233], [3.306, 2.797, 21.332], [2.365, 10.58, 17.388], [9.964, 4.54, 21.821], [3.212, 2.778, 19.203], [1.865, 4.492, 19.602], [0.536, 4.529, 18.157], [8.45, 2.66, 19.192], [5.829, 9.789, 21.528], [9.833, 2.855, 17.784], [1.691, 6.142, 17.686], [3.305, 9.788, 21.335], [3.342, 4.539, 23.29], [8.551, 6.289, 21.335], [2.05, 6.289, 22.92], [3.265, 9.938, 19.166], [7.301, 8.235, 19.284], [8.691, 9.718, 19.142], [2.05, 9.788, 22.919], [0.671, 1.172, 17.917], [8.593, 1.042, 23.282], [8.591, 8.04, 23.294], [7.299, 9.788, 22.916], [9.807, 7.899, 19.672], [9.967, 1.04, 21.815], [6.151, 4.538, 23.341], [3.301, 6.289, 21.334], [7.301, 2.791, 22.912], [3.341, 8.039, 23.289], [4.717, 1.04, 21.817], [6.154, 1.042, 23.342], [0.901, 4.538, 23.348], [3.13, 6.349, 19.169], [7.299, 6.288, 22.919], [6.908, 6.034, 18.038], [5.566, 4.497, 17.474], [0.904, 1.041, 23.342], [0.901, 8.042, 23.351], [6.151, 8.04, 23.344], [4.377, 2.529, 17.524], [9.642, 1.058, 19.716], [4.831, 9.762, 17.891], [4.713, 4.539, 21.816], [8.553, 9.786, 21.333], [1.899, 1.22, 19.521], [2.053, 8.21, 19.061], [0.579, 2.792, 21.528], [4.714, 8.038, 21.818], [4.489, 1.114, 19.714], [2.768, 3.188, 15.42], [0.848, 2.657, 14.635], [1.842, 3.019, 17.437], [8.21, 6.519, 16.099], [1.761, 5.046, 15.162], [5.725, 7.908, 18.014], [8.86, 10.03, 13.06], [10.084, 0.963, 13.313], [8.98, 8.459, 17.013], [5.609, 7.157, 12.078], [5.356, 10.366, 15.554], [3.526, 3.506, 13.55], [3.512, 6.316, 15.385], [3.028, 1.294, 14.946], [1.814, 1.051, 13.293], [9.005, 9.769, 15.739], [1.43, 7.077, 13.801], [9.639, 6.132, 17.706], [3.205, 9.976, 15.685], [9.925, 8.853, 14.302], [9.993, 0.88, 15.973], [4.47, 4.57, 19.446], [4.23, 4.507, 15.958]]}, "run_times": ["melt and quench of 2 cells with the learned potential PET-MAD, 64 runs (164 atoms): 4,152 to 5,146 s each on 4 vCPUs (AMD EPYC).", "r²SCAN relaxation, 127 runs (164 atoms): 97 to 1,127 s each on 16 vCPUs (AMD EPYC, Intel Xeon).", "HSE06 single point, 4 runs (164 atoms): 407 to 981 s each on 16 vCPUs (AMD EPYC, Intel Xeon)."]}